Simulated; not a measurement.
{"formula": "In3Se2S2", "space_group": "C2/m", "property": "plasma frequency and Fermi velocity", "method": {"name": "r²SCAN+rVV10", "program": "The DFT code and BoltzTraP2 26.3.1", "known_error": "In our tests on 28 metals, its plasma frequencies missed the measured ones by 13% in the median and were mostly too high, most of all in the magnets Fe and FeSn, at 1.7 and 2.6 times the measured."}, "notes": ["BoltzTraP2 interpolated the bands from 305 irreducible k-points. The sums over the Fermi surface are at 300 K, without spin–orbit coupling. The plasma frequency is Drude's, unscreened. All electrons are taken to have one mean free path λ, which isn't calculated. Correlations that make electrons heavier are left out."], "values": {"plasma_frequency_eV": 2.35, "rms_fermi_velocity_1e5_m_per_s": 5.85, "resistivity_times_mean_free_path_1e-16_ohm_m2": 53.3, "lowest_plasma_frequency_eV": 1.04, "highest_plasma_frequency_eV": 3.36, "resistivity_times_mean_free_path_along_best_axis_1e-16_ohm_m2": 25.8, "resistivity_times_mean_free_path_along_worst_axis_1e-16_ohm_m2": 248}, "structure": {"cell": {"a": 13.705, "b": 4.487, "c": 6.554, "beta": 105.6}, "sites": [["In", "2a", 0, 0, 0], ["In", "4i", 0.3688, 0, 0.5368], ["Se", "4i", 0.4364, 0, 0.1956], ["S", "4i", 0.1728, 0, 0.3161]], "relaxed_in": "r²SCAN+rVV10", "starting_structure": "a calculated one from the Alexandria database"}, "ground_state": {"method": "r²SCAN+rVV10", "program": "dft", "energy_above_hull_meV_per_atom": 100, "magnetic_order": "none"}, "notes_on_the_results": {"notes": ["The plasma frequency is 3.36 eV along b, 2.04 at 18° from the normal to the bc plane and 1.04 at 18° from c, with a root mean square of 2.35. On their own k-mesh, these sums have 0.17 states per eV and atom at the Fermi level.", "The resistivity times λ is 25.8 × 10⁻¹⁶ Ω m² along b, 74.6 at 19° from the normal to the bc plane and 248 at 19° from c, with a harmonic mean of 53.3.", "The remaining notes are on the crystal's structure and ground state.", "Another structure of this formula, one from Alexandria in space group C2/m too but with its atoms arranged differently, lies 68 meV per atom below the crystal."]}, "run_times": {"this_property": ["r²SCAN+rVV10 single point with band energies, 3 runs (7 atoms, 240 k-points): from 7 s (bands at 109 k-points) to 21 s (bands at 320 k-points) on 16 vCPUs (AMD EPYC), summing to 49 s.", "BoltzTraP2, band interpolation and Boltzmann transport, 2 runs (7 atoms, 3 bands): 3 s (109 irreducible k-points) and 3 s (305 irreducible k-points) on 4 vCPUs (Intel Xeon).", "Together these used 13 vCPU-minutes."]}}